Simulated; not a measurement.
{"formula": "BaAg2PdF6", "space_group": "C2/m", "property": "point defect", "of": {"defect": "La on Ba's site"}, "method": {"name": "r²SCAN supercell at one k-point, searched from several starting structures in PBEsol, relaxed in VASP, given its energies by single points in our DFT code, corrected for its size, and set against HSE06's band edges", "program": "VASP 6.6.1 for the supercells' structures, with our DFT code for their energies, our DFT code for the band edges and the permittivity, and pydefect 0.10.1 for the correction", "known_error": "Twenty donors' levels were 0.15 eV from measured ones on average, but the seven deeper than 0.1 eV were 0.4 off and the worst 1.4; formation energies were 0.5 eV off for Schottky and Frenkel pairs, nearly all in halides, and a like calculation of neutral oxygen vacancies was 0.8 eV off. All those tests but the oxygen vacancies' had VASP's energies for the supercells, and not our DFT code's. The cells weren't relaxed again in our DFT code, which would usually change the energies only slightly."}, "notes": ["Charges from +1 to −1 were calculated, in a supercell of 60 atoms whose images lie 9.9 Å apart. There, at one mean-value k-point, away from Γ, VASP relaxed nine defect structures with PBEsol, and then, with r²SCAN, the best at each charge that the defect held. A relaxation stops, often at its first step in the second functional, once it is predicted to gain under 4 meV more in the first or 8 meV in the second, and that gain is counted. One that runs out of steps may have up to 50 meV left. The size correction (after Kumagai and Oba) uses a static permittivity of 6.7 to 9.4 by axis.", "Only the nearest neighbours are listed, so longer bonds may be left out. In such a compound of Pd, HSE06's gap may be too wide as well as too narrow, and the levels' depths err with it. The edges' error also passes into the formation energies of charged states, and of those with a shallow or localised carrier.", "The remaining notes are on the crystal's structure and ground state.", "r²SCAN puts Cu's and Ag's filled d levels too high, so such a compound's gap is typically 1 to 2 eV too narrow, and can close."], "caution": "Some of these results are doubtful; see the notes after them.", "values": {"host_band_gap_eV": 3.29, "stable_charges": [1, 0], "further_charges_may_be_stable": true, "transition_levels": [{"charges": "+1/0", "above_valence_band_eV": null, "below_conduction_band_eV": null}], "formation_energy_with_fermi_level_at_valence_band_top_eV": {"+1": -0.18, "0": null}, "formation_energy_with_fermi_level_in_mid_gap_eV": 1.46, "growth_for_these_energies": {"favours_the_defect": "most", "chemical_potentials_from_elements_at_0_K_eV": {"La": -12.11, "Ba": -8.54}, "in_equilibrium_with": ["the phases into which the crystal would decompose, in its place", "solid AgF from our own calculations", "solid Ag₂PdF₄ (structure by analogy)", "solid Ba₂PdF₆ from the Materials Project", "solid Ag₅F₄ from our own calculations", "solid Ba₄La₃F₁₇ (structure by analogy)"]}}, "structure": {"cell": {"a": 9.145, "b": 5.772, "c": 6.689, "beta": 114.13}, "sites": [["Ag", "4i", 0.213, 0, 0.6998], ["Ba", "2a", 0, 0, 0], ["Pd", "2d", 0, 0.5, 0.5], ["F", "4e", 0.25, 0.25, 0], ["F", "8j", 0.0815, 0.2552, 0.3659]], "relaxed_in": "r²SCAN", "starting_structure": "a calculated one from the Alexandria database"}, "ground_state": {"method": "r²SCAN", "program": "our DFT code", "energy_above_hull_meV_per_atom": 66, "magnetic_order": "none"}, "notes_on_the_results": {"notes": ["Aligned by the mean electrostatic potential, HSE06's valence-band top lies 0.98 eV below r²SCAN's, and its conduction-band bottom 0.90 eV above r²SCAN's, whose gap is 1.41 eV with the supercell's settings. Unless it is said below, a deep level stays put while those edges move, so its depth changes by that edge's shift.", "The formation energies and levels are from single points in our DFT code with r²SCAN, at the same k-point, on the structures that VASP relaxed: the perfect cell's and the defect's at a charge of +1. The elements' energies are our DFT code's too, as the chemical potentials are. The structures, the spins, the orbitals that decide which states count and the band masses are VASP's. So are r²SCAN's own gap and band edges above.", "The level (+1/0) isn't settled: at a charge of 0, not every starting structure settled in the search for a distortion that traps its electron. It isn't known whether the defect can turn negative.", "At a charge of +1, it has 8 F at 2.41 to 2.55 Å, where Ba had 8 F at 2.70 Å.", "These energies put the crystal 66 meV per atom above its competing phases of other formulas, so it is taken as level with them, which narrows the chemical potentials' range or fixes them.", "Where La has a partly filled d or f shell, its levels are less sure, since r²SCAN misplaces such a shell. At a charge of −1 the extra electrons spread widely from each of the search's usual starting structures that settled in PBEsol, whose conduction band lies too low. So three distorted starting structures were relaxed again at a k-point where that band lies 0.16 eV higher. None gave a settled structure with those electrons localised in the gap. A DX centre isn't ruled out.", "These further numbers aren't settled. At a charge of 0 the search for a trapped electron found one that is bound by 1.61 eV, but its level reached the gap's other edge, where this method can't follow it. The distortion that traps the electron costs 0.79 eV, so that its light would peak at 0.89 eV. With a calculated band mass of 2.3 free-electron masses, a hydrogen-like model would bind the electron at a charge of 0 by roughly 0.46 eV, though it doesn't hold for so tight an orbit.", "These numbers aren't settled, and are only for information. With the Fermi level at the valence-band top, the formation energy came out at 2.86 eV or less at a charge of 0. A bound isn't a run's energy, but that of the next charge with a weakly bound carrier added.", "F₂ is taken as no richer than at 1000 K and 1 bar, and all else is at 0 K. With the Fermi level less than 0.18 eV above the valence-band top its energy is below zero, so it would form until it had pushed the Fermi level back. No growth is in equilibrium with so unstable a crystal. Its own atoms' chemical potentials are on average 0.07 eV higher than those that are used, and one element's may be many times that, which would shift the formation energies, but not the levels."]}, "run_times": {"this_property": ["Our DFT code, r²SCAN single point (10 atoms, 60 k-points): 12 s on 4 vCPUs (Intel Xeon).", "Our DFT code, HSE06 single point with band energies (10 atoms, 60 k-points, bands at 3 k-points): 2.1 min on 16 vCPUs (Intel Xeon).", "Our DFT code, r²SCAN single point with band energies (10 atoms, 144 k-points, bands at 4 k-points): 13 s on 4 vCPUs (Intel Xeon).", "Our DFT code, r²SCAN DFPT Γ-point phonons, permittivity and Born charges with their ground state (10 atoms, 96 k-points, further k-points of its own for the field's response): 77 s on 16 vCPUs (Intel Xeon).", "pydefect, finite-size charge corrections, 15 runs: 1 to 3 s each on 4 vCPUs (AMD EPYC), summing to 32 s.", "Our DFT code, r²SCAN single point, 2 runs (60 atoms, 1 k-point): 63 s and 68 s (charged cell) on 4 vCPUs (Intel Xeon).", "Its runs, timed or not, include those on the perfect crystal, and any on an element, but not those behind its hull of competing phases."]}}